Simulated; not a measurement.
{"formula": "Zn5Ga3", "space_group": "I-4m2", "property": "electric field gradients and quadrupole couplings", "method": {"name": "r²SCAN", "program": "dft", "known_error": "In our tests on 74 crystals, 83 quadrupole couplings of various elements lay typically 10% from the measured ones, and within 25% four times in five, though small ones can be far off."}, "notes": ["The gradients are for atoms at rest. Vzz is the tensor's principal value of largest size. A coupling is the size of eQVzz/h, for the isotope's tabulated quadrupole moment Q (Stone, IAEA, INDC(NDS)-0833, 2021). A site's number counts its element's sites in the structure's order."], "caution": "Some of these results are doubtful; see the notes after them.", "values": {"sites": {"Zn1": {"Vzz_1e21_V_per_m2": 0.22, "asymmetry": 0.0, "isotope": "67Zn", "quadrupole_coupling_size_MHz": 0.661, "highest_NQR_line_MHz": 0.198}, "Zn2": {"Vzz_1e21_V_per_m2": -0.26, "asymmetry": 0.73, "isotope": "67Zn", "quadrupole_coupling_size_MHz": 0.764, "highest_NQR_line_MHz": 0.212}, "Zn3": {"Vzz_1e21_V_per_m2": 0.12, "asymmetry": 0.98, "isotope": "67Zn", "quadrupole_coupling_size_MHz": 0.352, "highest_NQR_line_MHz": 0.093}, "Ga1": {"Vzz_1e21_V_per_m2": 1.12, "asymmetry": 0.0, "Vzz_axis": "along c", "isotope": "69Ga", "quadrupole_coupling_size_MHz": 4.64, "highest_NQR_line_MHz": 2.32}, "Ga2": {"Vzz_1e21_V_per_m2": 0.68, "asymmetry": 0.09, "Vzz_axis": "along c", "isotope": "69Ga", "quadrupole_coupling_size_MHz": 2.82, "highest_NQR_line_MHz": 1.41}}}, "structure": {"cell": {"a": 3.944, "c": 15.873}, "sites": [["Zn", "2a", 0, 0, 0], ["Zn", "4e", 0, 0, 0.2504], ["Zn", "4f", 0, 0.5, 0.1283], ["Ga", "2b", 0, 0, 0.5], ["Ga", "4f", 0, 0.5, 0.6288]], "relaxed_in": "r²SCAN", "starting_structure": "a calculated one from the Alexandria database"}, "ground_state": {"method": "r²SCAN", "program": "dft", "energy_above_hull_meV_per_atom": 83, "magnetic_order": "none"}, "notes_on_the_results": {"notes": ["By Löwdin's projections, Ga1's p orbital along the axis of Vzz holds 0.80 electrons, and the two across it 0.91 each on average; Ga2's p orbital along the axis of Vzz holds 0.94 electrons, and the two across it 1.00 each on average. These counts move charge from anions to cations, so they compare only between sites with like neighbours, and to about 0.03 electron. In our tests an imbalance of under 0.2 electron followed the gradient poorly.", "At Zn1, Zn2 and Zn3, a coarser mesh of k-points may change the gradient by up to a quarter, or by 0.04 × 10²¹ V/m² where it is small.", "Where the asymmetry is near 1, Vzz's sign and axis say little."]}, "run_times": {"this_property": ["r²SCAN single point with electric field gradients (8 atoms, 3,087 k-points): 21 s on 16 vCPUs (AMD EPYC).", "r²SCAN single point with electric field gradients (8 atoms, 1,600 k-points): 37 s on 4 vCPUs (Intel Xeon).", "r²SCAN single point (8 atoms, 800 k-points): 29 s on 4 vCPUs (Intel Xeon).", "Together these used 10 vCPU-minutes."]}}